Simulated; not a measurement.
{"material": "Ta₂AlC on AlN(000-1)", "family": "contacts to nitride semiconductors", "design": {"semiconductor": "AlN", "face": "(000-1)", "contact": "Ta2AlC"}, "name": "Ta₂AlC on AlN(000-1)", "semiconductor": "AlN", "semiconductor_face": "(000-1)", "contact": "Ta2AlC", "contact_structure": "MAX phase", "contact_space_group": "P6_3/mmc", "spin": "none, so any magnetic order is left out", "terminating_element": null, "segregated_element": null, "method": "Periodic cells of alternating semiconductor and contact, each with two interfaces and its own orientation of the contact, which takes the strain. The learned potential PET-MAD chose each cell's endings and arrangement. Our DFT code then relaxed all but the semiconductor's middle in r²SCAN (PAW, 480 eV). A barrier joins r²SCAN's Fermi level to the bulk's HSE06 band edges through the electrostatic potential in that middle, with spin–orbit coupling in the valence edge. It is the named face's, and the interface energy is the mean of that face's and the opposite one's. The interface energy is against the bulk semiconductor and the strained contact, whose strain energy is the learned potential's, at the chemical potentials given, which are in the middle of any range that is left free, and against the pure element for any added atoms. That with no reservoir has each cell at the potentials that favour it least, of those that the two crystals allow. A relaxation has settled once its forces are under 0.12 eV/Å and the next step promises under 0.03 eV, or once they are under 0.35 eV/Å and two steps have gained under 0.03 eV.", "check_against_measurements": {"summary": "This method failed its comparison with measurements on such contacts. Against published electron barriers of 13 contacts on GaN and AlN, it was 1.16 eV off (root mean square), though studies of n-type and p-type layers differ by more than that among themselves. Within one study, the difference between two contacts was 1.00 eV off, which is worse than the 0.42 eV of predicting none. AlGaN₂, BN, most compounds and interface energies are unchecked. That comparison came before the search was made to favour stoichiometric faces, and a rerun of most of its cases was still worse than predicting none. The calculated gaps of GaN and AlN are 3.15 and 5.61 eV, against a measured 3.43 (Liu et al., MRS Proceedings) and 6.02 (Physical Review B 82, 075208, 2010). So these values are this method's, and aren't known to be a real contact's.", "properties": {}}, "notes": ["with one cell, the barrier is that of the arrangement found, and another search could give a different one", "on this polar face the barrier is rough, as the potential's slope in the semiconductor's middle is followed in a straight line to the face", "every interface is clean and at 0 K; the search lets the outer 3 to 4 Å of each crystal mix, which for a reactive metal can take up most or all of the contact, as that may be only 11 Å thick", "the search is short and can miss the lowest arrangement, and the barriers have no image lowering or band bending", "the k-mesh is shifted to leave out the zone's centre, so states at a band's very edge aren't sampled; a negative barrier means that the Fermi level lies in the band, and its size is rough", "VASP supplied the band edges' small steps from the k-mesh to the true extrema, and the spin–orbit shift", "in choosing the cells, any more or less N than a stoichiometric face has was priced at whichever end of the semiconductor's range of chemical potentials favours it least", "the search could add or remove outer atoms, so the element that meets the contact needn't be the one that usually ends this face"], "electron_barrier_eV": 2.77, "hole_barrier_eV": 2.84, "hse06_band_gap_eV": 5.61, "interface_energy_J_per_m2": 1.17, "interface_energy_with_no_reservoir_J_per_m2": 1.96, "values_are": "means over the cells", "cells_without_a_result": 0, "barrier_standard_error_eV": 0.27, "barrier_standard_error_is": "from the 0.27 eV by which such a contact's cells usually scatter", "chemical_potentials_against_the_elements_eV": {"Al": -0.83, "N": -2.43, "Ta": -0.41, "C": -0.83}, "cells": [{"contact_face": "(0001)", "contact_strains_percent": [1.0, 1.0], "area_angstrom2": 25.1, "formula": "C12Al36N27Ta24", "electron_barrier_eV": 2.77, "hole_barrier_eV": 2.84, "interface_energy_J_per_m2": 1.17, "rough_electron_barrier_at_the_opposite_face_eV": 1.94, "k_mesh": [6, 6, 1], "largest_force_eV_per_angstrom": 0.026, "relaxation_settled": true, "thickest_mixed_layer_angstrom": 0.0, "contact_atoms": 45, "contact_atoms_over_3.6_angstrom_from_the_semiconductors": 39, "structure_from_the_learned_potential": {"lattice_angstrom": [[4.659, 2.69, 0.0], [-4.659, 2.69, 0.0], [3.1, -0.009, 48.067]], "species": ["Ta", "Ta", "Ta", "C", "C", "C", "Ta", "Ta", "Ta", "Al", "Al", "Al", "N", "N", "N", "Al", "Al", "Al", "N", "N", "N", "Al", "Al", "Al", "N", "N", "N", "Al", "Al", "Al", "N", "N", "N", "Al", "Al", "Al", "N", "N", "N", "Al", "Al", "Al", "N", "N", "N", "Al", "Al", "Al", "N", "N", "N", "Al", "Al", "Al", "N", "N", "N", "Al", "Al", "Al", "N", "N", "N", "Ta", "Ta", "Ta", "C", "C", "C", "Ta", "Ta", "Ta", "Al", "Al", "Al", "Ta", "Ta", "Ta", "C", "C", "C", "Ta", "Ta", "Ta", "Al", "Al", "Al", "Ta", "Ta", "Ta", "C", "C", "C", "Ta", "Ta", "Ta", "Al", "Al", "Al"], "cartesian_positions_angstrom": [[1.556, 2.694, -14.914], [-1.55, 2.693, -14.914], [0.003, 0.004, -14.914], [3.111, 1.795, -13.682], [0.006, 1.795, -13.682], [-3.1, 1.795, -13.682], [1.558, 0.898, -12.416], [-1.548, 0.898, -12.416], [0.005, 3.587, -12.415], [-1.552, 2.69, -10.222], [0.001, -0.0, -10.222], [1.554, 2.69, -10.222], [0.001, 3.586, -9.669], [3.106, 3.586, -9.669], [1.554, 0.897, -9.669], [0.0, 3.586, -7.724], [1.553, 0.897, -7.724], [3.107, 3.586, -7.724], [-1.552, 2.69, -7.184], [1.554, 2.69, -7.184], [0.001, 5.379, -7.184], [-1.552, 2.69, -5.255], [0.001, -0.0, -5.255], [1.554, 2.69, -5.254], [1.553, 0.896, -4.698], [-1.553, 0.896, -4.698], [0.0, 3.586, -4.698], [1.553, 0.897, -2.781], [-1.553, 0.897, -2.781], [0.0, 3.586, -2.781], [-1.553, 2.69, -2.193], [0.0, 0.0, -2.193], [1.553, 2.69, -2.193], [-1.553, 2.69, -0.294], [0.0, 0.0, -0.294], [1.553, 2.69, -0.294], [1.553, 0.897, 0.294], [-1.553, 0.897, 0.294], [0.0, 3.586, 0.294], [1.553, 0.897, 2.193], [-1.553, 0.897, 2.193], [0.0, 3.586, 2.193], [-1.553, 2.69, 2.781], [0.0, 0.0, 2.781], [1.553, 2.69, 2.781], [-1.552, 2.69, 4.672], [0.001, 0.0, 4.672], [1.554, 2.69, 4.672], [1.554, 0.896, 5.28], [-1.553, 0.896, 5.28], [0.0, 3.586, 5.28], [-1.553, 0.897, 7.166], [1.553, 0.897, 7.166], [0.0, 3.587, 7.166], [1.553, 2.69, 7.782], [-1.553, 2.69, 7.782], [-4.659, 2.69, 7.782], [1.555, 2.69, 9.662], [-1.551, 2.69, 9.662], [-4.656, 2.689, 9.662], [0.002, 3.586, 10.262], [-3.104, 3.586, 10.262], [3.108, 3.586, 10.262], [0.002, 3.588, 12.359], [1.555, 0.898, 12.359], [-1.55, 0.898, 12.359], [0.002, 1.795, 13.588], [3.108, 1.795, 13.588], [-3.104, 1.795, 13.588], [1.555, 2.692, 14.847], [-1.551, 2.692, 14.847], [0.002, 0.002, 14.847], [1.548, 0.898, 17.075], [-1.558, 0.898, 17.075], [-0.005, 3.588, 17.075], [-1.554, 2.692, 19.292], [-0.001, 0.002, 19.292], [1.552, 2.692, 19.292], [3.107, 1.794, 20.529], [0.001, 1.794, 20.529], [-3.105, 1.794, 20.529], [1.554, 0.897, 21.771], [-1.552, 0.897, 21.771], [0.0, 3.587, 21.771], [-1.557, 2.687, 24.001], [-0.004, -0.003, 24.001], [1.549, 2.687, 24.001], [1.552, 0.893, 26.226], [-1.554, 0.893, 26.226], [-0.001, 3.583, 26.226], [3.106, 1.788, 27.463], [0.0, 1.788, 27.463], [-3.106, 1.788, 27.463], [-1.553, 2.686, 28.704], [0.0, -0.004, 28.704], [1.553, 2.686, 28.704], [1.546, 0.89, 30.931], [-1.56, 0.89, 30.931], [-0.007, 3.58, 30.931]]}, "structure_relaxed_in_r2scan": {"lattice_angstrom": [[4.659, 2.69, 0.0], [-4.659, 2.69, 0.0], [3.106, -0.002, 48.11]], "species": ["Ta", "Ta", "Ta", "C", "C", "C", "Ta", "Ta", "Ta", "Al", "Al", "Al", "N", "N", "N", "Al", "Al", "Al", "N", "N", "N", "Al", "Al", "Al", "N", "N", "N", "Al", "Al", "Al", "N", "N", "N", "Al", "Al", "Al", "N", "N", "N", "Al", "Al", "Al", "N", "N", "N", "Al", "Al", "Al", "N", "N", "N", "Al", "Al", "Al", "N", "N", "N", "Al", "Al", "Al", "N", "N", "N", "Ta", "Ta", "Ta", "C", "C", "C", "Ta", "Ta", "Ta", "Al", "Al", "Al", "Ta", "Ta", "Ta", "C", "C", "C", "Ta", "Ta", "Ta", "Al", "Al", "Al", "Ta", "Ta", "Ta", "C", "C", "C", "Ta", "Ta", "Ta", "Al", "Al", "Al"], "cartesian_positions_angstrom": [[1.553, 2.69, -15.066], [-1.553, 2.69, -15.066], [-0.0, 0.0, -15.066], [3.106, 1.796, -13.832], [-0.0, 1.796, -13.832], [-3.106, 1.796, -13.832], [1.553, 0.902, -12.598], [-1.553, 0.902, -12.598], [-0.0, 3.591, -12.598], [-1.553, 2.69, -10.274], [-0.0, 0.0, -10.274], [1.553, 2.69, -10.274], [-0.0, 3.587, -9.658], [3.106, 3.587, -9.658], [1.553, 0.897, -9.658], [-0.0, 3.587, -7.756], [1.553, 0.896, -7.756], [3.106, 3.586, -7.756], [-1.553, 2.69, -7.171], [1.553, 2.69, -7.171], [-0.0, 5.38, -7.171], [-1.553, 2.69, -5.268], [-0.0, 0.0, -5.268], [1.553, 2.69, -5.268], [1.553, 0.896, -4.684], [-1.553, 0.897, -4.684], [-0.0, 3.586, -4.684], [1.553, 0.897, -2.781], [-1.553, 0.897, -2.781], [0.0, 3.586, -2.781], [-1.553, 2.69, -2.193], [0.0, 0.0, -2.193], [1.553, 2.69, -2.193], [-1.553, 2.69, -0.294], [0.0, 0.0, -0.294], [1.553, 2.69, -0.294], [1.553, 0.897, 0.294], [-1.553, 0.897, 0.294], [0.0, 3.586, 0.294], [1.553, 0.897, 2.193], [-1.553, 0.897, 2.193], [0.0, 3.586, 2.193], [-1.553, 2.69, 2.781], [0.0, 0.0, 2.781], [1.553, 2.69, 2.781], [-1.553, 2.69, 4.684], [-0.0, -0.001, 4.684], [1.553, 2.69, 4.684], [1.552, 0.897, 5.269], [-1.553, 0.896, 5.269], [-0.0, 3.586, 5.269], [-1.553, 0.896, 7.172], [1.552, 0.896, 7.172], [-0.0, 3.586, 7.172], [1.553, 2.69, 7.756], [-1.554, 2.69, 7.756], [-4.659, 2.689, 7.756], [1.553, 2.689, 9.662], [-1.553, 2.689, 9.662], [-4.659, 2.69, 9.662], [-0.0, 3.586, 10.209], [-3.106, 3.586, 10.209], [3.106, 3.586, 10.209], [-0.0, 3.587, 12.312], [1.553, 0.897, 12.312], [-1.553, 0.897, 12.312], [-0.0, 1.795, 13.53], [3.106, 1.795, 13.53], [-3.106, 1.795, 13.53], [1.553, 2.69, 14.786], [-1.553, 2.69, 14.786], [-0.0, 0.0, 14.786], [1.552, 0.899, 17.022], [-1.554, 0.899, 17.022], [-0.001, 3.589, 17.022], [-1.553, 2.686, 19.228], [-0.0, -0.004, 19.228], [1.552, 2.686, 19.228], [3.105, 1.795, 20.471], [-0.0, 1.795, 20.471], [-3.106, 1.795, 20.471], [1.552, 0.902, 21.714], [-1.553, 0.902, 21.714], [-0.0, 3.592, 21.714], [-1.554, 2.692, 23.926], [-0.001, 0.002, 23.926], [1.552, 2.692, 23.926], [1.552, 0.904, 26.136], [-1.554, 0.904, 26.136], [-0.0, 3.594, 26.136], [3.105, 1.795, 27.38], [-0.0, 1.795, 27.38], [-3.106, 1.795, 27.38], [-1.553, 2.687, 28.625], [-0.0, -0.002, 28.625], [1.552, 2.687, 28.625], [1.552, 0.897, 30.834], [-1.554, 0.897, 30.834], [-0.001, 3.587, 30.834]]}}], "notes_on_the_results": {"notes": ["the search could add or remove atoms at the chemical potentials given, as if from a reservoir, and the interface energy includes what that gained; had the two crystals been their only source, with pure elements left over, the same cells would give 1.96 J/m², or less if those elements reacted in turn"]}, "run_times": ["structure search with the learned potential PET-MAD, 2 runs (99 to 231 atoms): 435 to 928 s each on 16 vCPUs (Intel Xeon).", "r²SCAN relaxation in our DFT code (99 atoms): 286 s on 16 vCPUs (AMD EPYC).", "r²SCAN single point in our DFT code (99 atoms): 259 s on 16 vCPUs (AMD EPYC)."]}